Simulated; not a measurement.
{"formula": "K2LiBO3", "space_group": "C2", "property": "dielectric response", "method": {"name": "r²SCAN perturbation theory, at 0 K", "program": "dft", "known_error": "In our tests against measurements, in r²SCAN, electronic permittivities of main-group and closed-shell compounds were typically 4% too high (65 crystals), and static ones under 20 were 4% off (85, mostly measured at room temperature)."}, "notes": ["The indices and the reflectance, at normal incidence, hold well below the gap and above the vibrations, and the polarisability is by Clausius and Mossotti's relation. A single permittivity is a mean over directions, and the single index and the reflectance follow from the mean electronic permittivity. The principal indices are listed lowest first, and the birefringence is their spread.", "Tensors have x along a and y in the plane of a and b, and a Born tensor is that of the atom at its site's listed position, with a row for each direction of the field. An element's sites are numbered in the structure's order.", "The listed frequencies are harmonic, at Γ and transverse, with each degenerate set given once. Stability away from Γ wasn't calculated.", "The static permittivity is for a cell that keeps its shape, so it leaves out any part from a piezoelectric strain.", "The remaining notes are on the crystal's structure and ground state.", "The gap in r²SCAN is typically 20 to 30% too narrow, by our tests."], "values": {"static_permittivity": 8.67, "electronic_permittivity": 2.47, "ionic_permittivity": 6.19, "refractive_index": 1.57, "principal_refractive_indices": [1.545, 1.58, 1.593], "birefringence": 0.048, "reflectance_below_the_gap": 0.05, "electronic_polarisability_Å3_per_formula_unit": 7.42, "static_permittivity_tensor": [[7.61, 0, 0.56], [0, 8.55, 0], [0.56, 0, 9.84]], "electronic_permittivity_tensor": [[2.46, 0, -0.08], [0, 2.5, 0], [-0.08, 0, 2.47]], "born_charges_e": [{"site": "K1", "mean": 1.14, "tensor": [[1.21, 0, 0.06], [0, 1.16, 0], [0.03, 0, 1.04]]}, {"site": "K2", "mean": 1.22, "tensor": [[1.19, 0, -0.03], [0, 1.23, 0], [-0.02, 0, 1.25]]}, {"site": "K3", "mean": 1.13, "tensor": [[1.15, 0.01, -0.02], [0.01, 1.06, -0.01], [0, -0.03, 1.19]]}, {"site": "Li", "mean": 0.94, "tensor": [[0.96, -0.1, 0.02], [-0.1, 0.91, 0.06], [-0.02, 0.11, 0.95]]}, {"site": "B", "mean": 1.74, "tensor": [[1.51, 0.49, -0.91], [0.5, 2.19, 0.59], [-0.93, 0.6, 1.53]]}, {"site": "O1", "mean": -1.66, "tensor": [[-1.57, -0.42, 0.04], [-0.43, -2.07, -0.06], [0.08, -0.08, -1.34]]}, {"site": "O2", "mean": -1.68, "tensor": [[-1.35, 0.11, 0.25], [0.11, -1.87, -0.47], [0.27, -0.52, -1.8]]}, {"site": "O3", "mean": -1.66, "tensor": [[-1.9, -0.16, 0.59], [-0.15, -1.42, 0], [0.61, 0.01, -1.68]]}], "infrared_active_frequencies_cm-1": [71, 74, 75, 107, 129, 131, 135, 147, 149, 152, 164, 177, 185, 195, 207, 220, 238, 245, 251, 261, 298, 412, 432, 461, 495, 527, 530, 581, 584, 614, 614, 780, 791, 890, 892, 1148, 1154, 1253, 1283], "permittivity_that_each_adds": [0.6, 0.91, 1.2, 0.52, 0.09, 0.05, 0.1, 0.1, 0.11, 0.19, 0.13, 0.1, 0.47, 0.13, 0.13, 0.18, 0.16, 0.11, 0.01, 0.13, 0.01, 0.0, 0.13, 0.09, 0.0, 0.1, 0.09, 0.0, 0.01, 0.03, 0.0, 0.02, 0.0, 0.0, 0.0, 0.09, 0.05, 0.06, 0.05], "other_optical_frequencies_cm-1": [], "highest_polar_longitudinal_frequency_cm-1": 1335}, "structure": {"cell": {"a": 8.718, "b": 6.062, "c": 7.329, "beta": 102.9}, "sites": [["K", "2a", 0, 0, 0], ["K", "2b", 0, 0.1625, 0.5], ["K", "4c", 0.1741, 0.6646, 0.6764], ["Li", "4c", 0.1354, 0.4066, 0.9687], ["B", "4c", 0.1477, 0.6389, 0.2166], ["O", "4c", 0.0674, 0.4374, 0.2116], ["O", "4c", 0.13, 0.8072, 0.3351], ["O", "4c", 0.2409, 0.6661, 0.0856]], "relaxed_in": "r²SCAN", "starting_structure": "a measured one from the Crystallography Open Database"}, "ground_state": {"method": "r²SCAN", "program": "dft", "energy_above_hull_meV_per_atom": 0, "magnetic_order": "none"}, "notes_on_the_results": {"notes": ["Of the 6.19 that the ions add to the mean permittivity, 1.20 comes from the vibration at 75 cm⁻¹ (kinetic energy 58% K and 34% O), 0.91 from that at 74 cm⁻¹ (61% K and 33% O) and 0.60 from that at 71 cm⁻¹ (89% K). The polar vibrations' mean frequency, weighted by what each adds and taken over inverse squares, is 100 cm⁻¹.", "The lowest optical vibration's kinetic energy is 89% K, and the highest one's 74% B and 26% O."]}, "run_times": {"this_property": ["r²SCAN DFPT Γ-point phonons, permittivity and Born charges with their ground state (14 atoms, 48 k-points, further k-points of its own for the field's response): 88 s on 4 vCPUs (Intel Xeon 6975P-C)."]}}